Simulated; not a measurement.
{"formula": "Na5SiAs3", "space_group": "P2_1/c", "property": "Bader charges", "method": {"name": "r²SCAN, with Bader's analysis of the density", "program": "our DFT code", "known_error": "In our tests on over 100 crystals, our DFT code's and VASP's mean charges of an element differed by 0.01 e in the median, and by about 0.3 e at most, in perchlorates, where our DFT code's match a calculation with all the electrons."}, "notes": ["Sites are numbered by element in the order of the structure's list, and are given only where an element's atoms differ by 0.05 e or more.", "A Bader charge is not an oxidation state: in a salt it's usually smaller, and in an alloy it also counts how the atoms share the space.", "Our own script averages the atoms' charges, and gives any maximum of the density on a bond between two like atoms of a non-metal or metalloid to those atoms.", "The remaining notes are on the crystal's structure and ground state.", "The gap in r²SCAN is typically 20 to 30% too narrow, by our tests."], "structure": {"cell": {"a": 8.153, "b": 7.475, "c": 15.724, "beta": 121.57}, "sites": [["Na", "4e", 0.0037, 0.1633, 0.081], ["Na", "4e", 0.0717, 0.0054, 0.7571], ["Na", "4e", 0.2639, 0.5161, 0.0875], ["Na", "4e", 0.318, 0.6521, 0.7418], ["Na", "4e", 0.4174, 0.0299, 0.0825], ["Si", "4e", 0.343, 0.1406, 0.4149], ["As", "4e", 0.0778, 0.2392, 0.9197], ["As", "4e", 0.347, 0.6848, 0.934], ["As", "4e", 0.3561, 0.2338, 0.275]], "relaxed_in": "r²SCAN", "starting_structure": "a measured one from the Crystallography Open Database"}, "values": {"mean_charges_e": {"Na": 0.81, "Si": 0.99, "As": -1.68}, "charges_of_unlike_sites_e": {"As1": -1.78, "As2": -1.49, "As3": -1.76}, "mean_basin_volumes_Å3": {"Na": 10.6, "Si": 15.0, "As": 45.4}}, "ground_state": {"method": "r²SCAN", "program": "our DFT code", "energy_above_hull_meV_per_atom": 0, "magnetic_order": "none"}, "run_times": {"this_property": ["Our DFT code, r²SCAN single point with Bader charges (36 atoms, 48 k-points): 27 s on 16 vCPUs (AMD EPYC)."]}}